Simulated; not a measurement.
{"formula": "V6MnNi", "space_group": "Pm-3", "property": "magnetic moments under pressure", "method": {"name": "r²SCAN, from cells of slightly less and more volume with the shape and atoms relaxed, at 0 K", "program": "dft", "known_error": "In our tests of r²SCAN on three strongly magnetic metals, the net moment's fall with pressure was within 12% of the measured one in two of them, but three times too small in YFe₂, and in 29 crystals whose d ln m/d ln V was 1 or more, another meta-GGA found no magnetic order in half, and typically differed by a factor of two in the rest."}, "notes": ["The remaining notes are on the crystal's structure and ground state.", "r²SCAN can give a metal moments that are too large, or that the real one lacks, and can choose the wrong order."], "values": {"log_moment_slope_with_log_volume": 4.89, "hydrostatic_bulk_modulus_GPa": 181}, "structure": {"cell": {"a": 4.662}, "sites": [["V", "6f", 0.2491, 0, 0.5], ["Mn", "1a", 0, 0, 0], ["Ni", "1b", 0.5, 0.5, 0.5]], "relaxed_in": "r²SCAN", "starting_structure": "a guess, made by putting other elements into another crystal's structure, and relaxing or resizing it with learned potentials"}, "ground_state": {"method": "r²SCAN", "program": "dft", "energy_above_hull_meV_per_atom": 21, "magnetic_order": "ferrimagnetic"}, "notes_on_the_results": {"notes": ["With 2% less and more volume (steps of 0.02 in ln V), and the shape and atoms relaxed, in the same magnetic order, the pressure changes by +3.75 and −3.49 GPa, which is a bulk modulus of 181 GPa.", "The integral of the spin density's size, which is 0.57 μB per atom, changes by −10.49% when squeezed and by +9.05% when stretched, so d ln m/d ln V is 4.89. The net moment changes by −0.024 and +0.026 μB per formula unit."]}, "run_times": {"this_property": ["r²SCAN relaxation in a fixed cell, 3 runs (8 atoms, 864 k-points, spin-polarised, 3 steps): 10 to 12 s each on 16 vCPUs (Intel Xeon), summing to 33 s."]}}